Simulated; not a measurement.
{"formula": "SnBS3", "space_group": "P2_1/c", "property": "Seebeck coefficient against doping and temperature", "of": {"carriers": "holes"}, "method": {"name": "Boltzmann equation at a constant relaxation time, on r²SCAN's bands with spin–orbit coupling and without rVV10", "program": "The DFT code and BoltzTraP2 26.3.1", "known_error": "In our only tests with gaps over 1 eV in r²SCAN, on three oxides and TiCoSb, whose gaps reach 2.2 eV, it fell short of all 14 measured coefficients, typically by a third. Our checks add no k-points between the lines that a note describes, so a value can occasionally be off by several times what they show, above all where many bands cross near an edge, as in a supercell."}, "notes": ["Each mass is that of one parabolic band with as many holes and the same conductivity or Seebeck coefficient.", "The values without an axis are for grains of all orientations side by side. In so low a symmetry the axes are the conductivity's principal ones, which are found anew at each doping and temperature.", "While one sign of carrier conducts, the coefficient depends on how the relaxation time changes with energy, and not on its length. The second set of values has scattering in proportion to the density of states, which in doped crystals missed measurements by more, nearly always falling short, and sometimes had the wrong sign.", "Doping only moves the Fermi level in the static crystal's bands, which is crude at 10²¹ per cm³. Phonon drag and polarons are left out, and whether the crystal can be so doped or so heated isn't calculated.", "The remaining notes are on the crystal's structure and ground state.", "The gap in r²SCAN+rVV10 is typically 20 to 30% too narrow, by our tests."], "caution": "Some of these results are doubtful; see the notes after them.", "structure": {"cell": {"a": 7.852, "b": 6.329, "c": 10.783, "beta": 128.55}, "sites": [["Sn", "4e", 0.1361, 0.2428, 0.2015], ["B", "4e", 0.41, 0.6543, 0.4139], ["S", "4e", 0.1252, 0.6773, 0.219], ["S", "4e", 0.4109, 0.0982, 0.5186], ["S", "4e", 0.4252, 0.5637, 0.5926]], "relaxed_in": "r²SCAN+rVV10", "starting_structure": "a calculated one from the Alexandria database"}, "values": {"net_doping_per_cm3": [1e+18, 1e+19, 1e+20, 1e+21], "seebeck_coefficient_microvolt_per_K": {"300 K": [673, 475, 279, 104], "600 K": [748, 550, 352, 160], "900 K": [789, 591, 393, 198]}, "seebeck_coefficient_with_scattering_by_density_of_states_microvolt_per_K": {"300 K": [623, 425, 228, 52], "600 K": [705, 507, 309, 123], "900 K": [759, 561, 363, 174]}, "seebeck_coefficient_by_axis_microvolt_per_K": {"best conducting": {"300 K": [666, 468, 272, 94], "600 K": [736, 538, 340, 146], "900 K": [775, 577, 379, 183]}, "second": {"300 K": [670, 472, 277, 105], "600 K": [749, 551, 354, 162], "900 K": [791, 592, 394, 200]}, "third": {"300 K": [701, 502, 306, 124], "600 K": [775, 577, 379, 185], "900 K": [814, 615, 417, 220]}}, "conductivity_over_relaxation_time_1e18_per_ohm_m_s": {"300 K": [0.017, 0.17, 1.6, 13], "600 K": [0.012, 0.11, 1.1, 9.7], "900 K": [0.0087, 0.087, 0.86, 7.7]}, "conductivity_over_relaxation_time_by_axis_1e18_per_ohm_m_s": {"best conducting": {"300 K": [0.024, 0.24, 2.3, 18], "600 K": [0.015, 0.15, 1.5, 12], "900 K": [0.011, 0.11, 1.1, 9.2]}, "second": {"300 K": [0.019, 0.19, 1.8, 15], "600 K": [0.013, 0.13, 1.3, 11], "900 K": [0.0099, 0.098, 0.97, 8.8]}, "third": {"300 K": [0.0075, 0.076, 0.76, 7.4], "600 K": [0.0065, 0.065, 0.64, 6.0], "900 K": [0.0055, 0.055, 0.55, 5.2]}}, "undoped_seebeck_coefficient_microvolt_per_K": {"900 K": -723}, "undoped_seebeck_coefficient_with_scattering_by_density_of_states_microvolt_per_K": {"900 K": -1039}, "undoped_seebeck_coefficient_by_axis_microvolt_per_K": {"best conducting": {"900 K": -896}, "second": {"900 K": -578}, "third": {"900 K": null}}, "undoped_conductivity_over_relaxation_time_1e18_per_ohm_m_s": {"900 K": 9.3e-05}, "undoped_conductivity_over_relaxation_time_by_axis_1e18_per_ohm_m_s": {"best conducting": {"900 K": 0.00017}, "second": {"900 K": 8.4e-05}, "third": {"900 K": 2.4e-05}}, "undoped_carriers_of_each_sign_per_cm3": {"900 K": 2100000000000000.0}, "fermi_level_below_the_valence_band_top_eV": {"300 K": [-0.14, -0.08, -0.02, 0.06], "600 K": [-0.35, -0.23, -0.11, 0.03], "900 K": [-0.57, -0.39, -0.21, -0.02]}, "conductivity_mass_in_electron_masses": {"300 K": [1.7, 1.7, 1.7, 2.1], "600 K": [2.4, 2.5, 2.5, 2.9], "900 K": [3.2, 3.2, 3.3, 3.6]}, "seebeck_mass_in_electron_masses": {"300 K": [4.0, 4.0, 4.0, 3.8], "600 K": [3.6, 3.6, 3.6, 3.4], "900 K": [3.3, 3.3, 3.3, 3.1]}, "highest_power_factor_over_relaxation_time_1e10_W_per_m_K2_s": {"300 K": 17, "600 K": 26, "900 K": 30}, "doping_at_that_power_factor_per_cm3": {"300 K": 4e+20, "600 K": 7e+20, "900 K": 1e+21}, "seebeck_coefficient_at_that_power_factor_microvolt_per_K": {"300 K": 166, "600 K": 185, "900 K": 198}, "gap_of_these_bands_eV": 1.96}, "ground_state": {"method": "r²SCAN+rVV10", "program": "dft", "energy_above_hull_meV_per_atom": 114, "magnetic_order": "none"}, "notes_on_the_results": {"notes": ["The bands have a gap of 1.96 eV, against a gap of 1.98 eV without spin–orbit coupling.", "Within 0.3 eV of their top, the valence bands have maxima at a point near k = (0.35, 0.37, −0.65) (2 valleys), at Γ (one valley, 0.05 eV lower), at the zone-boundary point k = (0, 0.5, 0.5) (one valley, shared by 2 bands, 0.26 eV lower) and at the zone-boundary point k = (0.5, 0.5, 0) (one valley, 0.29 eV lower). Here k is in the reciprocal axes of the conventional cell. Valleys with a barrier of under 15 meV between them count as one. Where two bands cross, the interpolation can make the crossing look like a valley.", "The sums count the calculated bands' states within 1.2 eV of the band edges, with BoltzTraP2's limit on the Fermi function's argument (fd._FD_XMAX) set to 60. For the second set, our script finds the mean squared velocity at each energy in bins of 0.005 meV, on up to eight randomly shifted k-meshes.", "BoltzTraP2 interpolated the bands from 1,328 k-points that symmetry leaves distinct, and misses further points near the edges by about 2 meV. The crystal's lattice planes lie up to 8.4 Å apart, so each k-point near a band edge was put on a line of 12 across the zone, at right angles to those planes. As a check, the sums were repeated with lines of half as many, and with a Fourier series that is smoother from one line to the next, each time with other random shifts. That changes the given tables of Seebeck coefficients and conductivities by 2% or less, with a coefficient's size taken as at least 86 μV/K and at most 500. Any that it changes by over 5%, or doesn't give, is null, as is an axis's coefficient wherever its conductivity is. So is any mass or power factor that rests on one, or itself changes by over 10%, or whose best doping isn't settled.", "The undoped values hang on the gap, and the coefficient above all on the assumption that electrons and holes have the same relaxation time. At 900 K they hold only for a perfect crystal, since a real one's defects can outnumber so few carriers. At 300 and 600 K so few carriers cross the gap that they aren't given.", "The highest power factor is sought among the dopings of 10¹⁷ to 10²¹ per cm³ that give the coefficient the carriers' own sign, and leave the Fermi level within 0.5 eV of the gap. At 900 K it is still rising at one of those limits."]}, "run_times": {"this_property": ["r²SCAN single point (20 atoms, 24 k-points): 11 s on 4 vCPUs (AMD EPYC).", "r²SCAN single point (20 atoms, 90 k-points): 8 s on 16 vCPUs (AMD EPYC).", "r²SCAN single point with band energies, 4 runs (20 atoms, 24 k-points): from 8 s (bands at 21 k-points) to 10 s (bands at 40 k-points) on 16 vCPUs (AMD EPYC), summing to 36 s.", "r²SCAN single point with band energies, 2 runs (20 atoms, 24 k-points): 12 s (bands at 8 k-points) and 16 s (bands at 15 k-points) on 4 vCPUs (AMD EPYC).", "r²SCAN+SOC single point with band energies, 4 runs (20 atoms, 24 k-points): from 13 s (bands at 32 k-points) to 4.1 min (bands at 248 k-points) on 16 vCPUs, summing to 8.9 min.", "r²SCAN+SOC single point with band energies, 4 runs (20 atoms, 24 k-points): from 85 s to 6.6 min (both of those: bands at 205 k-points) on 16 vCPUs (Intel Xeon), summing to 14 min.", "BoltzTraP2, band interpolation and Boltzmann transport, 3 runs (20 atoms, 15 bands): from 27 s to 54 s (both of those: 1,328 irreducible k-points) on 4 vCPUs (Intel Xeon), summing to 2.0 min.", "BoltzTraP2, band interpolation and search for valleys (20 atoms, 15 bands, 515 irreducible k-points): 10 s on 4 vCPUs (Intel Xeon).", "Together these used 6.5 vCPU-hours."]}}